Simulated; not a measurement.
{"material": "amorphous Si₇₃Y₂₇ oxynitride with 48% N", "family": "silicate glasses and oxynitrides", "design": {"base": "Si", "second": "Y", "second_percent": 27, "third": null, "third_percent": 0, "fourth": null, "fourth_percent": 0, "nitrogen": 48}, "nominal_atomic_percent": {"N": 28.83, "O": 31.23, "Si": 29.15, "Y": 10.78}, "method": "One cell of this glass, which learned potentials quenched from the melt and DFT then relaxed. One cell's values scatter about the glass's. Springs kept the hot anions from pairing. So fast a quench leaves more disorder than a real glass has, and the composition may really crystallise or unmix. VASP then calculated the cells in r²SCAN+rVV10 at one k-point, without spin. A cell counts as relaxed if no force is over 0.15 eV/Å. A learned potential proposes how the ions follow a strain or a field, and directions in which it slides are pinned. That can leave one cell's modulus a fifth too high. The moduli are Voigt's averages, an upper bound. Neighbours are counted within 1.32 times the cation's usual distance to its three nearest anions, and their means are over the cations. The mean bond length averages each kind of bond's median. The formation energy is from the elements' crystals and molecules, whose runs had their own cutoff and k-meshes, with no correction. The electrons' responses are plain r²SCAN's. The spectrum is of independent electrons on a finer mesh, with the empty bands raised by HSE06's shift. Tauc's line is fitted where α is 30,000 to 200,000 per cm, and no gap is given where it ends well below the cells' lowest transitions. The index is at 633 nm, from ε∞ in a finite field, with that spectrum's dispersion.", "check_against_measurements": {"summary": "Against measurements on dense films and bulk glasses of oxides and oxynitrides, this method's mean error, and its root-mean-square error in a change, were: density 1% low and 5% (45 cases); Young's modulus 18% low and 21% (29 cases); index 1% high and 3% (34 cases); dielectric constant κ 3% low and 37% (76 cases); Tauc gap 13% low and 23% (31 cases, and 1 with no value). Over amorphous materials of all sorts, they were 1% high and 2% for 50 bond lengths, and 1% high and 13% for 53 coordination numbers. No formation energy or thermal conductivity was compared.", "properties": {"density": {"bar": "met", "least_change_taken_as_resolved": "12%"}, "Young's modulus": {"bar": "missed, with an error in a change of 21% (23% among films), against a bar of 11% and 64% for predicting no change", "least_change_taken_as_resolved": "26%"}, "refractive index": {"bar": "missed, with an error in a change of 4.1% among films, against a bar of 3.5% and 19% for predicting no change", "least_change_taken_as_resolved": "7%"}, "dielectric constant κ": {"bar": "missed, with an error in a change of 37% (45% among films), against a bar of 15% and 90% for predicting no change", "least_change_taken_as_resolved": "57%"}, "Tauc gap": {"bar": "missed, with an error in a change of 23%, against a bar of 9% and 39% for predicting no change", "least_change_taken_as_resolved": "26%"}, "mean bond length": {"bar": "missed, with an error in a change of 2.7% among films, against a bar of 2% and 22% for predicting no change", "least_change_taken_as_resolved": "4%"}, "mean coordination number": {"bar": "missed, with an error in a change of 13% (15% among films), against a bar of 10% and 69% for predicting no change", "least_change_taken_as_resolved": "17%"}}}, "atoms_in_the_cell": {"N": 28, "O": 31, "Si": 29, "Y": 10}, "density_g_per_cm3": 3.559, "youngs_modulus_gpa": 161.606, "mean_coordination": 4.718, "mean_bond_length_angstrom": 1.96, "formation_energy_ev_per_atom": -2.276, "static_dielectric_constant": 9.895, "refractive_index": 1.895, "tauc_gap_ev": 4.84, "bulk_modulus_gpa": 129.235, "shear_modulus_gpa": 62.561, "electronic_dielectric_constant": 3.499, "hse06_gap_between_levels_at_gamma_ev": 4.482, "failures": [], "structure_from_the_learned_potential": {"cubic_cell_side_angstrom": 10.656, "positions_angstrom": {"N": [[0.455, 9.166, 9.809], [2.052, 3.509, 5.631], [0.985, 9.37, 6.116], [10.446, 7.901, 3.994], [2.776, 8.064, 4.209], [9.076, 4.95, 7.962], [4.728, 5.823, 4.601], [0.06, 5.819, 5.694], [4.833, 2.4, 7.277], [0.542, 6.667, 8.279], [9.613, 8.887, 1.553], [3.125, 8.785, 1.194], [6.773, 3.57, 8.78], [6.979, 0.665, 8.364], [3.545, 6.215, 2.108], [1.113, 0.29, 1.158], [7.736, 2.74, 0.775], [1.301, 2.125, 3.292], [2.312, 1.462, 7.593], [3.071, 4.767, 8.735], [1.822, 6.685, 10.465], [10.055, 10.564, 4.008], [9.146, 0.408, 0.136], [4.895, 7.84, 6.328], [3.85, 3.472, 3.428], [0.23, 1.47, 5.758], [5.3, 8.174, 3.071], [8.524, 7.414, 7.054]], "O": [[5.409, 1.948, 10.417], [9.285, 2.632, 3.794], [2.052, 5.37, 3.929], [4.177, 10.346, 7.119], [9.465, 2.597, 9.373], [7.84, 8.867, 3.584], [3.518, 1.395, 5.064], [3.624, 0.76, 1.964], [6.584, 9.965, 6.037], [5.626, 4.302, 0.653], [4.63, 6.986, 10.329], [2.695, 6.266, 6.263], [10.382, 5.349, 2.845], [6.547, 5.18, 6.624], [7.979, 6.294, 1.449], [6.987, 8.511, 1.085], [10.368, 2.671, 1.219], [7.285, 1.997, 6.331], [6.404, 0.082, 2.112], [8.378, 5.945, 4.256], [2.204, 2.983, 0.797], [9.918, 6.775, 0.081], [3.216, 8.236, 8.881], [9.066, 10.405, 6.655], [0.51, 4.548, 9.872], [6.578, 3.412, 3.448], [6.247, 8.698, 8.305], [8.257, 8.321, 9.8], [6.86, 6.267, 8.897], [3.095, 0.255, 10.028], [0.514, 3.485, 7.635]], "Si": [[9.172, 2.051, 0.231], [0.378, 7.505, 9.81], [6.478, 3.237, 10.441], [7.603, 0.398, 6.812], [6.53, 9.19, 2.537], [7.608, 7.723, 8.44], [9.482, 9.155, 3.218], [7.39, 4.949, 8.005], [3.645, 7.912, 2.635], [1.671, 5.542, 9.106], [6.404, 2.165, 7.828], [9.878, 6.325, 7.196], [8.631, 7.641, 0.732], [3.804, 7.096, 5.307], [3.191, 7.737, 10.456], [10.435, 10.033, 0.471], [1.245, 2.424, 6.698], [1.654, 5.167, 5.516], [2.651, 2.593, 4.245], [1.213, 8.411, 4.791], [5.414, 9.289, 6.978], [10.125, 3.892, 8.768], [3.755, 1.26, 6.7], [2.811, 10.5, 0.936], [3.662, 5.165, 3.44], [9.974, 6.22, 4.154], [1.193, 1.952, 1.583], [10.408, 10.492, 5.736], [10.472, 1.651, 4.085]], "Y": [[5.798, 6.371, 1.307], [1.98, 9.901, 8.292], [4.533, 6.365, 8.217], [5.34, 2.1, 2.121], [8.422, 4.11, 2.569], [7.044, 10.478, 10.445], [5.588, 3.67, 5.248], [6.872, 7.204, 5.123], [1.355, 5.106, 1.435], [3.376, 2.575, 9.454]]}}, "structure_relaxed_by_dft": {"cubic_cell_side_angstrom": 10.654, "positions_angstrom": {"N": [[0.461, 9.164, 9.816], [2.054, 3.511, 5.618], [0.99, 9.376, 6.129], [10.441, 7.904, 4.009], [2.777, 8.074, 4.205], [9.074, 4.944, 7.965], [4.713, 5.827, 4.608], [0.048, 5.806, 5.691], [4.827, 2.407, 7.298], [0.542, 6.666, 8.277], [9.617, 8.879, 1.56], [3.144, 8.787, 1.184], [6.772, 3.568, 8.781], [6.98, 0.662, 8.352], [3.554, 6.232, 2.106], [1.112, 0.285, 1.156], [7.759, 2.778, 0.766], [1.3, 2.121, 3.296], [2.308, 1.472, 7.596], [3.076, 4.767, 8.736], [1.827, 6.678, 10.465], [10.071, 10.56, 4.01], [9.128, 0.401, 0.144], [4.874, 7.843, 6.339], [3.837, 3.484, 3.405], [0.235, 1.469, 5.765], [5.31, 8.176, 3.085], [8.525, 7.41, 7.053]], "O": [[5.44, 1.918, 10.413], [9.278, 2.625, 3.804], [2.045, 5.378, 3.917], [4.181, 10.353, 7.12], [9.488, 2.571, 9.363], [7.845, 8.87, 3.586], [3.543, 1.42, 5.066], [3.612, 0.765, 1.965], [6.579, 9.952, 6.021], [5.592, 4.278, 0.644], [4.645, 6.974, 10.318], [2.674, 6.272, 6.26], [10.373, 5.351, 2.849], [6.518, 5.181, 6.643], [7.977, 6.279, 1.443], [6.995, 8.498, 1.093], [10.369, 2.656, 1.224], [7.264, 1.993, 6.315], [6.406, 0.082, 2.103], [8.366, 5.957, 4.264], [2.209, 2.977, 0.801], [9.92, 6.775, 0.084], [3.223, 8.234, 8.878], [9.057, 10.406, 6.648], [0.518, 4.531, 9.867], [6.559, 3.433, 3.447], [6.254, 8.704, 8.305], [8.261, 8.328, 9.801], [6.872, 6.27, 8.915], [3.094, 0.257, 10.023], [0.513, 3.511, 7.614]], "Si": [[9.174, 2.047, 0.229], [0.386, 7.501, 9.81], [6.484, 3.231, 10.439], [7.594, 0.395, 6.796], [6.537, 9.188, 2.541], [7.615, 7.724, 8.44], [9.489, 9.152, 3.222], [7.391, 4.95, 8.011], [3.655, 7.921, 2.636], [1.669, 5.539, 9.102], [6.402, 2.162, 7.83], [9.874, 6.322, 7.196], [8.632, 7.638, 0.736], [3.786, 7.101, 5.313], [3.202, 7.725, 10.453], [10.427, 10.03, 0.474], [1.249, 2.435, 6.693], [1.641, 5.165, 5.508], [2.653, 2.603, 4.234], [1.214, 8.44, 4.788], [5.411, 9.286, 6.979], [10.125, 3.883, 8.761], [3.753, 1.269, 6.707], [2.804, 10.495, 0.932], [3.657, 5.176, 3.433], [9.968, 6.227, 4.16], [1.197, 1.943, 1.589], [10.412, 10.491, 5.744], [10.471, 1.651, 4.095]], "Y": [[5.801, 6.346, 1.296], [1.983, 9.894, 8.296], [4.551, 6.335, 8.201], [5.332, 2.096, 2.123], [8.421, 4.11, 2.587], [7.026, 10.457, 10.426], [5.569, 3.676, 5.256], [6.842, 7.211, 5.089], [1.349, 5.09, 1.443], [3.39, 2.582, 9.461]]}}, "run_times": ["melt and quench on the learned potential PET-MAD-S 1.6 (with VASP's single points, to correct its pressure), 6 runs (98 to 100 atoms): 6,427 to 7,202 s each on 4 vCPUs (AMD EPYC).", "r²SCAN+rVV10 relaxation in VASP, 6 runs (98 to 100 atoms): 234 to 618 s each on 16 vCPUs (AMD EPYC, Intel Xeon).", "r²SCAN response to a field in VASP, 4 runs (98 to 100 atoms): 892 to 2,011 s each on 16 vCPUs (AMD EPYC).", "r²SCAN+rVV10 force constants in VASP, 4 runs (98 to 100 atoms): 367 to 812 s each on 16 vCPUs (AMD EPYC, Intel Xeon).", "r²SCAN+rVV10 elastic constants in VASP, 6 runs (98 to 100 atoms): 617 to 1,165 s each on 16 vCPUs (AMD EPYC, Intel Xeon).", "HSE06 levels in VASP, 4 runs (98 to 100 atoms): 120 to 214 s each on 16 vCPUs (AMD EPYC, Intel Xeon).", "r²SCAN optical spectrum in VASP, 4 runs (98 to 100 atoms): 397 to 592 s each on 16 vCPUs (AMD EPYC)."]}